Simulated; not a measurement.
{"formula": "Ag2AlF6", "space_group": "P2_1/c", "property": "surface energy and work function", "of": {"face": "(0 0 1)", "termination": "Ag, with F at 0.20 Å beneath it as cut"}, "method": {"name": "r²SCAN on a slab", "program": "dft", "known_error": "In our r²SCAN tests on four faces of Fe and Ni, work functions were 0.25 to 1.0 eV too low, and Fe's mean surface energy matched measurement; other magnets' are untested."}, "notes": ["The slab was started in the crystal's magnetic order, and no other was tried at the face.", "The surface stress is rough: in our test on one face of a metal, it went from 0.8 to 1.9 N/m with the mesh and the thickness.", "The moments are sizes, for each element's outermost atoms, however deep those lie. Each is within a sphere whose radius is about 0.4 of its atom's shortest bond, so a change in that bond at the face changes the value by that alone.", "The slab is bare and stoichiometric. A learned potential (PET-OMat) chose its cut and starting positions, from which r²SCAN relaxed it. A reconstruction may have been missed, and no other thickness was tried.", "The remaining notes are on the crystal's structure and ground state.", "Without a U, r²SCAN can turn an insulating oxide or halide with moments into a metal.", "r²SCAN can give a metal moments that are too large, or that the real one lacks, and can choose the wrong order."], "caution": "The crystal's structure or ground state is in some doubt; see the notes after the results.", "structure": {"cell": {"a": 5.518, "b": 5.588, "c": 9.699, "beta": 122.45}, "sites": [["Ag", "4e", 0.3162, 0.0843, 0.7884], ["Al", "2a", 0, 0, 0], ["F", "4e", 0.024, 0.1025, 0.1874], ["F", "4e", 0.2357, 0.7464, 0.6098], ["F", "4e", 0.3113, 0.1766, 0.053]], "relaxed_in": "r²SCAN", "starting_structure": "a calculated one from the Alexandria database", "slab": {"atoms": 36, "thickness_A": 16.4, "surface_cell": {"a": 5.52, "b": 5.59, "gamma": 90.0}}}, "values": {"surface_energy_J_per_m2": 0.47, "work_function_eV": 6.6, "tensile_surface_stress_averaged_over_directions_N_per_m": -0.2, "outer_atoms_move_out_from_slab_middle_A": {"Ag": -0.33}, "moment_within_spheres_of_topmost_atoms_μB": {"Ag": 0.24}, "their_moment_within_spheres_in_the_crystal_μB": {"Ag": 0.33}}, "ground_state": {"method": "r²SCAN", "program": "dft", "energy_above_hull_meV_per_atom": 42, "magnetic_order": "ferromagnetic", "kind_of_order_is_decided_in_this_method": false}, "notes_on_the_results": {"notes": ["The cut breaks 13.0 Ag–F (2.22 to 2.44 Å) bonds per nm², besides 6.5 Ag–F (2.63 Å) contacts, for the two new faces together.", "The remaining notes are on the crystal's structure and ground state.", "The magnetic order is undecided, since the lowest states are too close to rank with confidence."]}, "run_times": {"this_property": ["The learned potential PET-OMat, first guess at the structure, which DFT may not use (18 atoms): 9 s on 4 vCPUs (Intel Xeon).", "The learned potential PET-OMat, screening and relaxations of candidate slabs, 3 runs (at most 96 atoms): from 64 s (1 face) to 7.8 min (16 faces) on 16 vCPUs, summing to 11 min.", "r²SCAN relaxation in a fixed cell, 3 runs (spin-polarised, cell with vacuum, 5 steps): from 70 s (36 atoms, 49 k-points) to 1.9 min (54 atoms, 28 k-points) on 16 vCPUs (AMD EPYC), summing to 4.6 min.", "r²SCAN single point, 6 runs (spin-polarised): from 43 s (18 atoms, 840 k-points) to 2.4 min (54 atoms, 60 k-points, cell with vacuum) on 16 vCPUs (AMD EPYC), summing to 9.7 min.", "Together these used 6.6 vCPU-hours.", "These runs were for 3 cuts of its faces together."]}}